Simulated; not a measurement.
{"material": "amorphous Ti₀.₆Zr₀.₄O₂ on GaN", "family": "amorphous insulators on GaN and silicon carbide", "design": {"channel": "GaN", "host": "Ti", "guest": "Zr", "share": 0.4, "nitrogen": 0}, "what": "one periodic stack of amorphous Ti₀.₆Zr₀.₄O₂ and GaN(0001), with two interfaces", "formula": "Ga120Ti21Zr14H18N120O79", "method": "Quenched from the melt with the learned potential PET-MAD, and partly relaxed in r²SCAN with the channel's inner planes held. The barriers use this stack's line-up, HSE06 edges for the channel, and dielectric-dependent PBE0 edges for the vibrating glass. The channel is two mirrored halves, whose backs are capped with hydrogen and face each other across a gap.", "check_against_measurements": {"summary": "Barriers for holes were compared with 18 photoemission values from three groups, mostly of simple oxides on GaN. A change of insulator within one group's values was 0.63 eV off, against 1.03 eV for predicting no change, but among the metal oxides alone it was hardly better than predicting no change. Barriers for electrons failed the same check (1.6 eV off, no better than no change), and oxynitrides, the interface's own dipole and the other properties are unchecked.", "properties": {"barrier for holes": {"bar": "missed, with an error in a change of 0.63 eV, where 0.5 was allowed and predicting no change gives 1.03", "least_change_taken_as_resolved": "0.65 eV"}}, "failed": {"barrier for electrons": "an error in a change of 1.63 eV, against a bar of 0.50 and 1.60 for predicting no change"}}, "known_limit": "Against 12 measured cases on GaN and SiC, ten of this method's conduction edges were within about 0.8 eV, as often high as low. MgO's was about 3 eV too low, and that of an oxide of Al and Ti 1.5 eV too high. So a change in the barrier for electrons between insulators was no better than predicting none.", "caveats": ["By our own rule, a cell is partly crystallised if its cations' strongest Bragg peak is over half a perfect crystal's. Glassy ones have 0.15 to 0.4 of it, and some lie between.", "The hybrid's gaps of these glasses can miss those of real films by about 2 eV either way. Silica's is 9.9 eV against a measured 8.9 (Afanas'ev and Stesmans, 2000), and MgO's barriers on GaN are 2.3 eV for holes and 0.1 for electrons, against a measured 1.2 and 2.8 (Supardan and colleagues, 2019)."], "against_photoemission": "This very pair wasn't compared. In the check's TiO₂ on GaN, the insulator's conduction edge over the channel's valence edge is 0.53 eV above one group's measured value, and the barrier for holes is 0.34 eV above one group's measured value. This design may miss by another amount.", "quench_ps": 13.8, "partly_crystallised": false, "strongest_bragg_peak_of_the_cations": 0.33, "barriers_ev": {"electrons": 0.546, "holes": 1.269}, "r2scan_gap_at_one_k_point_ev": 2.299, "largest_force_left_ev_angstrom": 0.09, "structure_from_learned_potential": {"lattice_angstrom": [[9.567, 5.524, 0.0], [-9.567, 5.524, 0.0], [0.0, 0.0, 45.851]], "sites_fractional": [["Ga", 0.0004, 0.4994, 0.6141], ["Ga", 0.1683, 0.8352, 0.611], ["Ga", 0.0031, 0.0034, 0.6106], ["Ga", 0.1676, 0.3345, 0.6122], ["Ga", 0.3333, 0.6701, 0.6161], ["Ga", 0.3336, 0.1674, 0.611], ["Ga", 0.4995, 0.4994, 0.6121], ["Ga", 0.6638, 0.8327, 0.6114], ["Ga", 0.4993, 0.0005, 0.6108], ["Ga", 0.6652, 0.3331, 0.6118], ["Ga", 0.8324, 0.669, 0.6096], ["Ga", 0.8365, 0.17, 0.6121], ["N", 0.1668, 0.6664, 0.5994], ["N", 0.3328, 0.0017, 0.597], ["N", 0.169, 0.1702, 0.5972], ["N", 0.3334, 0.5045, 0.5998], ["N", 0.4956, 0.8321, 0.5978], ["N", 0.499, 0.3332, 0.597], ["N", 0.6635, 0.6659, 0.5974], ["N", 0.8335, 0.0004, 0.5986], ["N", 0.668, 0.1672, 0.5982], ["N", 0.8345, 0.5003, 0.5989], ["N", 0.0027, 0.8362, 0.5967], ["N", 0.0033, 0.3369, 0.5977], ["Ga", 0.1672, 0.6661, 0.5563], ["Ga", 0.3331, 0.0003, 0.555], ["Ga", 0.1674, 0.1675, 0.555], ["Ga", 0.3333, 0.5014, 0.5564], ["Ga", 0.4983, 0.8322, 0.5556], ["Ga", 0.4998, 0.3333, 0.5551], ["Ga", 0.6656, 0.6663, 0.5551], ["Ga", 0.8332, 0.0001, 0.5556], ["Ga", 0.6669, 0.1667, 0.5556], ["Ga", 0.8341, 0.4996, 0.5558], ["Ga", 0.001, 0.8341, 0.5548], ["Ga", 0.0008, 0.3342, 0.5556], ["N", 0.0, 0.5, 0.5413], ["N", 0.1667, 0.8333, 0.5413], ["N", 0.0, 0.0, 0.5413], ["N", 0.1667, 0.3333, 0.5413], ["N", 0.3333, 0.6667, 0.5413], ["N", 0.3333, 0.1667, 0.5413], ["N", 0.5, 0.5, 0.5413], ["N", 0.6667, 0.8333, 0.5413], ["N", 0.5, 0.0, 0.5413], ["N", 0.6667, 0.3333, 0.5413], ["N", 0.8333, 0.6667, 0.5413], ["N", 0.8333, 0.1667, 0.5413], ["Ga", 0.0, 0.5, 0.4986], ["Ga", 0.1667, 0.8333, 0.4986], ["Ga", 0.0, 0.0, 0.4986], ["Ga", 0.1667, 0.3333, 0.4986], ["Ga", 0.3333, 0.6667, 0.4986], ["Ga", 0.3333, 0.1667, 0.4986], ["Ga", 0.5, 0.5, 0.4986], ["Ga", 0.6667, 0.8333, 0.4986], ["Ga", 0.5, 0.0, 0.4986], ["Ga", 0.6667, 0.3333, 0.4986], ["Ga", 0.8333, 0.6667, 0.4986], ["Ga", 0.8333, 0.1667, 0.4986], ["N", 0.1667, 0.6667, 0.4847], ["N", 0.3333, 1.0, 0.4847], ["N", 0.1667, 0.1667, 0.4847], ["N", 0.3333, 0.5, 0.4847], ["N", 0.5, 0.8333, 0.4847], ["N", 0.5, 0.3333, 0.4847], ["N", 0.6667, 0.6667, 0.4847], ["N", 0.8333, 1.0, 0.4847], ["N", 0.6667, 0.1667, 0.4847], ["N", 0.8333, 0.5, 0.4847], ["N", 0.0, 0.8333, 0.4847], ["N", 1.0, 0.3333, 0.4847], ["Ga", 0.1667, 0.6667, 0.442], ["Ga", 0.3333, 1.0, 0.442], ["Ga", 0.1667, 0.1667, 0.442], ["Ga", 0.3333, 0.5, 0.442], ["Ga", 0.5, 0.8333, 0.442], ["Ga", 0.5, 0.3333, 0.442], ["Ga", 0.6667, 0.6667, 0.442], ["Ga", 0.8333, 1.0, 0.442], ["Ga", 0.6667, 0.1667, 0.442], ["Ga", 0.8333, 0.5, 0.442], ["Ga", 0.0, 0.8333, 0.442], ["Ga", 1.0, 0.3333, 0.442], ["N", 0.0, 0.5, 0.428], ["N", 0.1667, 0.8333, 0.428], ["N", 0.0, 0.0, 0.428], ["N", 0.1667, 0.3333, 0.428], ["N", 0.3333, 0.6667, 0.428], ["N", 0.3333, 0.1667, 0.428], ["N", 0.5, 0.5, 0.428], ["N", 0.6667, 0.8333, 0.428], ["N", 0.5, 0.0, 0.428], ["N", 0.6667, 0.3333, 0.428], ["N", 0.8333, 0.6667, 0.428], ["N", 0.8333, 0.1667, 0.428], ["Ga", 0.0, 0.5, 0.3854], ["Ga", 0.1667, 0.8333, 0.3854], ["Ga", 0.0, 0.0, 0.3854], ["Ga", 0.1667, 0.3333, 0.3854], ["Ga", 0.3333, 0.6667, 0.3854], ["Ga", 0.3333, 0.1667, 0.3854], ["Ga", 0.5, 0.5, 0.3854], ["Ga", 0.6667, 0.8333, 0.3854], ["Ga", 0.5, 0.0, 0.3854], ["Ga", 0.6667, 0.3333, 0.3854], ["Ga", 0.8333, 0.6667, 0.3854], ["Ga", 0.8333, 0.1667, 0.3854], ["N", 0.1667, 0.6667, 0.3714], ["N", 0.3333, 1.0, 0.3714], ["N", 0.1667, 0.1667, 0.3714], ["N", 0.3333, 0.5, 0.3714], ["N", 0.5, 0.8333, 0.3714], ["N", 0.5, 0.3333, 0.3714], ["N", 0.6667, 0.6667, 0.3714], ["N", 0.8333, 1.0, 0.3714], ["N", 0.6667, 0.1667, 0.3714], ["N", 0.8333, 0.5, 0.3714], ["N", 0.0, 0.8333, 0.3714], ["N", 1.0, 0.3333, 0.3714], ["H", 0.3333, 1.0, 0.3491], ["H", 0.1667, 0.1667, 0.3491], ["H", 0.3333, 0.5, 0.3491], ["H", 0.5, 0.8333, 0.3491], ["H", 0.6667, 0.6667, 0.3491], ["H", 0.6667, 0.1667, 0.3491], ["H", 0.8333, 0.5, 0.3491], ["H", 0.0, 0.8333, 0.3491], ["H", 1.0, 0.3333, 0.3491], ["Ga", 0.9989, 0.4963, 0.9987], ["Ga", 0.1656, 0.837, 0.0004], ["Ga", 0.997, 0.9985, 0.0015], ["Ga", 0.1651, 0.3283, 0.0007], ["Ga", 0.3292, 0.6631, 0.9963], ["Ga", 0.3283, 0.1636, 0.9986], ["Ga", 0.4989, 0.4949, 0.9988], ["Ga", 0.6655, 0.8328, 0.0065], ["Ga", 0.4994, 0.0019, 0.9979], ["Ga", 0.6657, 0.3321, 0.0023], ["Ga", 0.8352, 0.6639, 0.9992], ["Ga", 0.8321, 0.1695, 0.9996], ["N", 0.1664, 0.6668, 0.0125], ["N", 0.3345, 0.9997, 0.0136], ["N", 0.1643, 0.1638, 0.0153], ["N", 0.3346, 0.5004, 0.0123], ["N", 0.496, 0.8311, 0.0122], ["N", 0.4957, 0.3292, 0.0141], ["N", 0.6669, 0.6651, 0.0131], ["N", 0.8296, 0.0021, 0.0145], ["N", 0.6648, 0.164, 0.0146], ["N", 0.8347, 0.4988, 0.0146], ["N", 0.9957, 0.83, 0.0148], ["N", 0.9992, 0.3326, 0.0143], ["Ga", 0.1665, 0.6664, 0.0556], ["Ga", 0.3337, 0.0005, 0.056], ["Ga", 0.1672, 0.1667, 0.0569], ["Ga", 0.3337, 0.5005, 0.0556], ["Ga", 0.4971, 0.8331, 0.0563], ["Ga", 0.4986, 0.3321, 0.0564], ["Ga", 0.6671, 0.6647, 0.0568], ["Ga", 0.8346, 0.0022, 0.0574], ["Ga", 0.6664, 0.1659, 0.0566], ["Ga", 0.8344, 0.5, 0.0566], ["Ga", 0.9995, 0.8325, 0.0568], ["Ga", 0.9999, 0.3337, 0.0565], ["N", 0.0, 0.5, 0.0706], ["N", 0.1667, 0.8333, 0.0706], ["N", 0.0, 0.0, 0.0706], ["N", 0.1667, 0.3333, 0.0706], ["N", 0.3333, 0.6667, 0.0706], ["N", 0.3333, 0.1667, 0.0706], ["N", 0.5, 0.5, 0.0706], ["N", 0.6667, 0.8333, 0.0706], ["N", 0.5, 0.0, 0.0706], ["N", 0.6667, 0.3333, 0.0706], ["N", 0.8333, 0.6667, 0.0706], ["N", 0.8333, 0.1667, 0.0706], ["Ga", 0.0, 0.5, 0.1133], ["Ga", 0.1667, 0.8333, 0.1133], ["Ga", 0.0, 0.0, 0.1133], ["Ga", 0.1667, 0.3333, 0.1133], ["Ga", 0.3333, 0.6667, 0.1133], ["Ga", 0.3333, 0.1667, 0.1133], ["Ga", 0.5, 0.5, 0.1133], ["Ga", 0.6667, 0.8333, 0.1133], ["Ga", 0.5, 0.0, 0.1133], ["Ga", 0.6667, 0.3333, 0.1133], ["Ga", 0.8333, 0.6667, 0.1133], ["Ga", 0.8333, 0.1667, 0.1133], ["N", 0.1667, 0.6667, 0.1272], ["N", 0.3333, 1.0, 0.1272], ["N", 0.1667, 0.1667, 0.1272], ["N", 0.3333, 0.5, 0.1272], ["N", 0.5, 0.8333, 0.1272], ["N", 0.5, 0.3333, 0.1272], ["N", 0.6667, 0.6667, 0.1272], ["N", 0.8333, 1.0, 0.1272], ["N", 0.6667, 0.1667, 0.1272], ["N", 0.8333, 0.5, 0.1272], ["N", 0.0, 0.8333, 0.1272], ["N", 1.0, 0.3333, 0.1272], ["Ga", 0.1667, 0.6667, 0.1699], ["Ga", 0.3333, 1.0, 0.1699], ["Ga", 0.1667, 0.1667, 0.1699], ["Ga", 0.3333, 0.5, 0.1699], ["Ga", 0.5, 0.8333, 0.1699], ["Ga", 0.5, 0.3333, 0.1699], ["Ga", 0.6667, 0.6667, 0.1699], ["Ga", 0.8333, 1.0, 0.1699], ["Ga", 0.6667, 0.1667, 0.1699], ["Ga", 0.8333, 0.5, 0.1699], ["Ga", 0.0, 0.8333, 0.1699], ["Ga", 1.0, 0.3333, 0.1699], ["N", 0.0, 0.5, 0.1839], ["N", 0.1667, 0.8333, 0.1839], ["N", 0.0, 0.0, 0.1839], ["N", 0.1667, 0.3333, 0.1839], ["N", 0.3333, 0.6667, 0.1839], ["N", 0.3333, 0.1667, 0.1839], ["N", 0.5, 0.5, 0.1839], ["N", 0.6667, 0.8333, 0.1839], ["N", 0.5, 0.0, 0.1839], ["N", 0.6667, 0.3333, 0.1839], ["N", 0.8333, 0.6667, 0.1839], ["N", 0.8333, 0.1667, 0.1839], ["Ga", 0.0, 0.5, 0.2266], ["Ga", 0.1667, 0.8333, 0.2266], ["Ga", 0.0, 0.0, 0.2266], ["Ga", 0.1667, 0.3333, 0.2266], ["Ga", 0.3333, 0.6667, 0.2266], ["Ga", 0.3333, 0.1667, 0.2266], ["Ga", 0.5, 0.5, 0.2266], ["Ga", 0.6667, 0.8333, 0.2266], ["Ga", 0.5, 0.0, 0.2266], ["Ga", 0.6667, 0.3333, 0.2266], ["Ga", 0.8333, 0.6667, 0.2266], ["Ga", 0.8333, 0.1667, 0.2266], ["N", 0.1667, 0.6667, 0.2405], ["N", 0.3333, 1.0, 0.2405], ["N", 0.1667, 0.1667, 0.2405], ["N", 0.3333, 0.5, 0.2405], ["N", 0.5, 0.8333, 0.2405], ["N", 0.5, 0.3333, 0.2405], ["N", 0.6667, 0.6667, 0.2405], ["N", 0.8333, 1.0, 0.2405], ["N", 0.6667, 0.1667, 0.2405], ["N", 0.8333, 0.5, 0.2405], ["N", 0.0, 0.8333, 0.2405], ["N", 1.0, 0.3333, 0.2405], ["H", 0.3333, 1.0, 0.2628], ["H", 0.1667, 0.1667, 0.2628], ["H", 0.3333, 0.5, 0.2628], ["H", 0.5, 0.8333, 0.2628], ["H", 0.6667, 0.6667, 0.2628], ["H", 0.6667, 0.1667, 0.2628], ["H", 0.8333, 0.5, 0.2628], ["H", 0.0, 0.8333, 0.2628], ["H", 1.0, 0.3333, 0.2628], ["Zr", 0.1235, 0.0191, 0.9369], ["O", 0.4438, 0.7021, 0.8936], ["O", 0.0163, 0.4964, 0.6547], ["O", 0.8166, 0.2741, 0.7054], ["Zr", 0.029, 0.6733, 0.9364], ["O", 0.0413, 0.0166, 0.6507], ["O", 0.4899, 0.5023, 0.7509], ["O", 0.9175, 0.4149, 0.8399], ["Ti", 0.8658, 0.0668, 0.8838], ["Zr", 0.5145, 0.7995, 0.6829], ["Zr", 0.7819, 0.3802, 0.8778], ["O", 0.6341, 0.3265, 0.9095], ["O", 0.1681, 0.8433, 0.6522], ["Ti", 0.9767, 0.9087, 0.8331], ["Ti", 0.8581, 0.0195, 0.711], ["O", 0.0194, 0.9235, 0.7657], ["O", 0.6002, 0.6966, 0.7039], ["O", 0.1397, 0.8479, 0.9608], ["Zr", 0.3643, 0.874, 0.7482], ["O", 0.9068, 0.1613, 0.8496], ["O", 0.6258, 0.268, 0.7461], ["O", 0.1431, 0.3115, 0.9617], ["O", 0.2505, 0.8649, 0.7874], ["O", 0.6455, 0.7757, 0.7722], ["Ti", 0.0471, 0.118, 0.7781], ["O", 0.8305, 0.195, 0.9592], ["O", 0.0627, 0.8311, 0.8539], ["O", 0.599, 0.9497, 0.8346], ["O", 0.4647, 0.9903, 0.6503], ["O", 0.5242, 0.0267, 0.9584], ["O", 0.3191, 0.2708, 0.7017], ["O", 0.6762, 0.608, 0.9083], ["Ti", 0.9667, 0.3277, 0.6794], ["O", 0.0546, 0.6148, 0.804], ["O", 0.9042, 0.8871, 0.7021], ["O", 0.7678, 0.1907, 0.7954], ["O", 0.3339, 0.1634, 0.6529], ["O", 0.6855, 0.9563, 0.8934], ["O", 0.2065, 0.7526, 0.9065], ["Ti", 0.5121, 0.0721, 0.8408], ["O", 0.0124, 0.1761, 0.6968], ["Zr", 0.2594, 0.7044, 0.8094], ["Ti", 0.9916, 0.8378, 0.6687], ["Ti", 0.4412, 0.6405, 0.7648], ["O", 0.7593, 0.4473, 0.7941], ["O", 0.8748, 0.9053, 0.8657], ["O", 0.9702, 0.9824, 0.9628], ["Zr", 0.6582, 0.97, 0.7888], ["O", 0.2182, 0.1907, 0.7631], ["O", 0.3951, 0.7045, 0.7332], ["O", 0.8538, 0.9628, 0.8028], ["Zr", 0.4226, 0.2645, 0.7378], ["O", 0.1685, 0.9771, 0.698], ["O", 0.1615, 0.7403, 0.7342], ["Ti", 0.6412, 0.593, 0.7257], ["O", 0.9878, 0.8206, 0.9155], ["O", 0.3306, 0.6706, 0.9561], ["O", 0.8745, 0.7392, 0.8101], ["Ti", 0.9207, 0.2707, 0.8197], ["O", 0.6331, 0.2479, 0.8476], ["Ti", 0.5178, 0.8587, 0.872], ["Zr", 0.2973, 0.0664, 0.7941], ["O", 0.5075, 0.0764, 0.7995], ["O", 0.833, 0.6238, 0.9593], ["O", 0.8945, 0.5557, 0.9039], ["O", 0.6812, 0.9963, 0.6998], ["O", 0.3633, 0.8697, 0.6993], ["O", 0.8679, 0.2082, 0.6507], ["O", 0.6295, 0.8277, 0.6501], ["Zr", 0.0176, 0.3116, 0.9334], ["O", 0.6376, 0.3299, 0.6511], ["O", 0.4919, 0.1534, 0.6987], ["O", 0.8305, 0.2464, 0.9019], ["O", 0.0487, 0.2686, 0.7955], ["O", 0.3395, 0.0517, 0.7486], ["O", 0.012, 0.4985, 0.9578], ["Ti", 0.6441, 0.1462, 0.7162], ["O", 0.3292, 0.0343, 0.8397], ["O", 0.4636, 0.2698, 0.7858], ["O", 0.1195, 0.0608, 0.8141], ["O", 0.0063, 0.1333, 0.9109], ["Ti", 0.2933, 0.6472, 0.9177], ["O", 0.7956, 0.5569, 0.8544], ["Zr", 0.6629, 0.1848, 0.9362], ["O", 0.2877, 0.1409, 0.96], ["Ti", 0.6315, 0.2669, 0.7851], ["O", 0.5896, 0.017, 0.7487], ["O", 0.325, 0.7718, 0.8485], ["O", 0.1682, 0.3086, 0.6526], ["Ti", 0.8875, 0.5614, 0.8191], ["O", 0.8499, 0.7191, 0.6479], ["Ti", 0.1677, 0.1788, 0.6756], ["Zr", 0.846, 0.7095, 0.8861], ["O", 0.6744, 0.3352, 0.9622], ["O", 0.5922, 0.4281, 0.7078], ["Ti", 0.3436, 0.9986, 0.6748], ["O", 0.8796, 0.0469, 0.7501], ["O", 0.449, 0.815, 0.7843], ["O", 0.8182, 0.6917, 0.7455], ["O", 0.1564, 0.4744, 0.9094], ["Ti", 0.2463, 0.9036, 0.8756], ["Zr", 0.0479, 0.8314, 0.7293], ["Ti", 0.6679, 0.4899, 0.9381], ["O", 0.4626, 0.9865, 0.8806], ["Ti", 0.8303, 0.8084, 0.7773], ["O", 0.4886, 0.4672, 0.6516], ["Ti", 0.5055, 0.3388, 0.6712], ["Zr", 0.1533, 0.6514, 0.687], ["O", 0.9891, 0.697, 0.6938], ["O", 0.3032, 0.5605, 0.791], ["O", 0.3276, 0.6808, 0.6579], ["O", 0.1071, 0.4752, 0.703], ["O", 0.2396, 0.0223, 0.8977], ["O", 0.537, 0.4895, 0.9599]]}, "structure_after_r2scan": {"lattice_angstrom": [[9.567, 5.524, 0.0], [-9.567, 5.524, 0.0], [0.0, 0.0, 45.851]], "sites_fractional": [["Ga", 0.0016, 0.4997, 0.614], ["Ga", 0.1693, 0.8349, 0.6112], ["Ga", 0.0051, 0.004, 0.6105], ["Ga", 0.1695, 0.3349, 0.6116], ["Ga", 0.3343, 0.6699, 0.6158], ["Ga", 0.3352, 0.1673, 0.6111], ["Ga", 0.5008, 0.4995, 0.6121], ["Ga", 0.6656, 0.8336, 0.6113], ["Ga", 0.5004, 0.0002, 0.611], ["Ga", 0.6664, 0.3332, 0.612], ["Ga", 0.8336, 0.6697, 0.6097], ["Ga", 0.8378, 0.1706, 0.6123], ["N", 0.168, 0.6666, 0.5993], ["N", 0.3339, 0.0015, 0.5973], ["N", 0.1709, 0.1703, 0.5971], ["N", 0.3354, 0.505, 0.5995], ["N", 0.4969, 0.8322, 0.5979], ["N", 0.5003, 0.3332, 0.5971], ["N", 0.6648, 0.6664, 0.5975], ["N", 0.8356, 0.0016, 0.5987], ["N", 0.669, 0.1672, 0.5984], ["N", 0.8355, 0.5008, 0.599], ["N", 0.0043, 0.8367, 0.5968], ["N", 0.0046, 0.3373, 0.5978], ["Ga", 0.1673, 0.6662, 0.5563], ["Ga", 0.3333, 0.0003, 0.555], ["Ga", 0.1676, 0.1675, 0.5549], ["Ga", 0.3338, 0.5015, 0.5563], ["Ga", 0.4985, 0.8323, 0.5556], ["Ga", 0.5, 0.3334, 0.5551], ["Ga", 0.6658, 0.6664, 0.5551], ["Ga", 0.8335, 0.0004, 0.5556], ["Ga", 0.667, 0.1667, 0.5556], ["Ga", 0.8341, 0.4997, 0.5558], ["Ga", 0.0012, 0.8342, 0.5548], ["Ga", 0.0009, 0.3343, 0.5556], ["N", 0.0, 0.5, 0.5413], ["N", 0.1667, 0.8333, 0.5413], ["N", 0.0, 0.0, 0.5413], ["N", 0.1667, 0.3333, 0.5413], ["N", 0.3333, 0.6667, 0.5413], ["N", 0.3333, 0.1667, 0.5413], ["N", 0.5, 0.5, 0.5413], ["N", 0.6667, 0.8333, 0.5413], ["N", 0.5, 0.0, 0.5413], ["N", 0.6667, 0.3333, 0.5413], ["N", 0.8333, 0.6667, 0.5413], ["N", 0.8333, 0.1667, 0.5413], ["Ga", 0.0, 0.5, 0.4986], ["Ga", 0.1667, 0.8333, 0.4986], ["Ga", 0.0, 0.0, 0.4986], ["Ga", 0.1667, 0.3333, 0.4986], ["Ga", 0.3333, 0.6667, 0.4986], ["Ga", 0.3333, 0.1667, 0.4986], ["Ga", 0.5, 0.5, 0.4986], ["Ga", 0.6667, 0.8333, 0.4986], ["Ga", 0.5, 0.0, 0.4986], ["Ga", 0.6667, 0.3333, 0.4986], ["Ga", 0.8333, 0.6667, 0.4986], ["Ga", 0.8333, 0.1667, 0.4986], ["N", 0.1667, 0.6667, 0.4847], ["N", 0.3333, 1.0, 0.4847], ["N", 0.1667, 0.1667, 0.4847], ["N", 0.3333, 0.5, 0.4847], ["N", 0.5, 0.8333, 0.4847], ["N", 0.5, 0.3333, 0.4847], ["N", 0.6667, 0.6667, 0.4847], ["N", 0.8333, 1.0, 0.4847], ["N", 0.6667, 0.1667, 0.4847], ["N", 0.8333, 0.5, 0.4847], ["N", 0.0, 0.8333, 0.4847], ["N", 1.0, 0.3333, 0.4847], ["Ga", 0.1667, 0.6667, 0.442], ["Ga", 0.3333, 1.0, 0.442], ["Ga", 0.1667, 0.1667, 0.442], ["Ga", 0.3333, 0.5, 0.442], ["Ga", 0.5, 0.8333, 0.442], ["Ga", 0.5, 0.3333, 0.442], ["Ga", 0.6667, 0.6667, 0.442], ["Ga", 0.8333, 1.0, 0.442], ["Ga", 0.6667, 0.1667, 0.442], ["Ga", 0.8333, 0.5, 0.442], ["Ga", 0.0, 0.8333, 0.442], ["Ga", 1.0, 0.3333, 0.442], ["N", 0.0, 0.5, 0.428], ["N", 0.1667, 0.8333, 0.428], ["N", 0.0, 0.0, 0.428], ["N", 0.1667, 0.3333, 0.428], ["N", 0.3333, 0.6667, 0.428], ["N", 0.3333, 0.1667, 0.428], ["N", 0.5, 0.5, 0.428], ["N", 0.6667, 0.8333, 0.428], ["N", 0.5, 0.0, 0.428], ["N", 0.6667, 0.3333, 0.428], ["N", 0.8333, 0.6667, 0.428], ["N", 0.8333, 0.1667, 0.428], ["Ga", 0.0, 0.5, 0.3854], ["Ga", 0.1667, 0.8333, 0.3854], ["Ga", 0.0, 0.0, 0.3854], ["Ga", 0.1667, 0.3333, 0.3854], ["Ga", 0.3333, 0.6667, 0.3854], ["Ga", 0.3333, 0.1667, 0.3854], ["Ga", 0.5, 0.5, 0.3854], ["Ga", 0.6667, 0.8333, 0.3854], ["Ga", 0.5, 0.0, 0.3854], ["Ga", 0.6667, 0.3333, 0.3854], ["Ga", 0.8333, 0.6667, 0.3854], ["Ga", 0.8333, 0.1667, 0.3854], ["N", 0.1667, 0.6667, 0.3714], ["N", 0.3333, 1.0, 0.3714], ["N", 0.1667, 0.1667, 0.3714], ["N", 0.3333, 0.5, 0.3714], ["N", 0.5, 0.8333, 0.3714], ["N", 0.5, 0.3333, 0.3714], ["N", 0.6667, 0.6667, 0.3714], ["N", 0.8333, 1.0, 0.3714], ["N", 0.6667, 0.1667, 0.3714], ["N", 0.8333, 0.5, 0.3714], ["N", 0.0, 0.8333, 0.3714], ["N", 1.0, 0.3333, 0.3714], ["H", 0.3333, 1.0, 0.3491], ["H", 0.1667, 0.1667, 0.3491], ["H", 0.3333, 0.5, 0.3491], ["H", 0.5, 0.8333, 0.3491], ["H", 0.6667, 0.6667, 0.3491], ["H", 0.6667, 0.1667, 0.3491], ["H", 0.8333, 0.5, 0.3491], ["H", 0.0, 0.8333, 0.3491], ["H", 1.0, 0.3333, 0.3491], ["Ga", 0.9991, 0.4962, 0.999], ["Ga", 0.1656, 0.8365, 0.0005], ["Ga", 0.9973, 0.9988, 0.0012], ["Ga", 0.165, 0.3283, 0.0006], ["Ga", 0.3293, 0.6633, 0.9966], ["Ga", 0.3287, 0.1634, 0.9988], ["Ga", 0.4985, 0.4947, 0.9989], ["Ga", 0.6658, 0.8329, 0.0062], ["Ga", 0.4997, 0.0016, 0.9981], ["Ga", 0.6657, 0.332, 0.0025], ["Ga", 0.8347, 0.663, 0.9993], ["Ga", 0.8322, 0.17, 0.9998], ["N", 0.1664, 0.6668, 0.0127], ["N", 0.3345, 0.9994, 0.0136], ["N", 0.1646, 0.1639, 0.0152], ["N", 0.3344, 0.5003, 0.0124], ["N", 0.4962, 0.8309, 0.0124], ["N", 0.4959, 0.3294, 0.0142], ["N", 0.667, 0.665, 0.0131], ["N", 0.8301, 0.0022, 0.0143], ["N", 0.665, 0.1642, 0.0147], ["N", 0.8348, 0.4986, 0.0147], ["N", 0.9956, 0.83, 0.0147], ["N", 0.9996, 0.3327, 0.0144], ["Ga", 0.1664, 0.6665, 0.0557], ["Ga", 0.3337, 0.0005, 0.0561], ["Ga", 0.1672, 0.1668, 0.0568], ["Ga", 0.3334, 0.5003, 0.0556], ["Ga", 0.4972, 0.8331, 0.0563], ["Ga", 0.4986, 0.332, 0.0565], ["Ga", 0.6671, 0.6647, 0.0568], ["Ga", 0.8346, 0.0023, 0.0573], ["Ga", 0.6664, 0.166, 0.0567], ["Ga", 0.8344, 0.5, 0.0567], ["Ga", 0.9995, 0.8326, 0.0567], ["Ga", 0.0, 0.3337, 0.0565], ["N", 0.0, 0.5, 0.0706], ["N", 0.1667, 0.8333, 0.0706], ["N", 0.0, 0.0, 0.0706], ["N", 0.1667, 0.3333, 0.0706], ["N", 0.3333, 0.6667, 0.0706], ["N", 0.3333, 0.1667, 0.0706], ["N", 0.5, 0.5, 0.0706], ["N", 0.6667, 0.8333, 0.0706], ["N", 0.5, 0.0, 0.0706], ["N", 0.6667, 0.3333, 0.0706], ["N", 0.8333, 0.6667, 0.0706], ["N", 0.8333, 0.1667, 0.0706], ["Ga", 0.0, 0.5, 0.1133], ["Ga", 0.1667, 0.8333, 0.1133], ["Ga", 0.0, 0.0, 0.1133], ["Ga", 0.1667, 0.3333, 0.1133], ["Ga", 0.3333, 0.6667, 0.1133], ["Ga", 0.3333, 0.1667, 0.1133], ["Ga", 0.5, 0.5, 0.1133], ["Ga", 0.6667, 0.8333, 0.1133], ["Ga", 0.5, 0.0, 0.1133], ["Ga", 0.6667, 0.3333, 0.1133], ["Ga", 0.8333, 0.6667, 0.1133], ["Ga", 0.8333, 0.1667, 0.1133], ["N", 0.1667, 0.6667, 0.1272], ["N", 0.3333, 1.0, 0.1272], ["N", 0.1667, 0.1667, 0.1272], ["N", 0.3333, 0.5, 0.1272], ["N", 0.5, 0.8333, 0.1272], ["N", 0.5, 0.3333, 0.1272], ["N", 0.6667, 0.6667, 0.1272], ["N", 0.8333, 1.0, 0.1272], ["N", 0.6667, 0.1667, 0.1272], ["N", 0.8333, 0.5, 0.1272], ["N", 0.0, 0.8333, 0.1272], ["N", 1.0, 0.3333, 0.1272], ["Ga", 0.1667, 0.6667, 0.1699], ["Ga", 0.3333, 1.0, 0.1699], ["Ga", 0.1667, 0.1667, 0.1699], ["Ga", 0.3333, 0.5, 0.1699], ["Ga", 0.5, 0.8333, 0.1699], ["Ga", 0.5, 0.3333, 0.1699], ["Ga", 0.6667, 0.6667, 0.1699], ["Ga", 0.8333, 1.0, 0.1699], ["Ga", 0.6667, 0.1667, 0.1699], ["Ga", 0.8333, 0.5, 0.1699], ["Ga", 0.0, 0.8333, 0.1699], ["Ga", 1.0, 0.3333, 0.1699], ["N", 0.0, 0.5, 0.1839], ["N", 0.1667, 0.8333, 0.1839], ["N", 0.0, 0.0, 0.1839], ["N", 0.1667, 0.3333, 0.1839], ["N", 0.3333, 0.6667, 0.1839], ["N", 0.3333, 0.1667, 0.1839], ["N", 0.5, 0.5, 0.1839], ["N", 0.6667, 0.8333, 0.1839], ["N", 0.5, 0.0, 0.1839], ["N", 0.6667, 0.3333, 0.1839], ["N", 0.8333, 0.6667, 0.1839], ["N", 0.8333, 0.1667, 0.1839], ["Ga", 0.0, 0.5, 0.2266], ["Ga", 0.1667, 0.8333, 0.2266], ["Ga", 0.0, 0.0, 0.2266], ["Ga", 0.1667, 0.3333, 0.2266], ["Ga", 0.3333, 0.6667, 0.2266], ["Ga", 0.3333, 0.1667, 0.2266], ["Ga", 0.5, 0.5, 0.2266], ["Ga", 0.6667, 0.8333, 0.2266], ["Ga", 0.5, 0.0, 0.2266], ["Ga", 0.6667, 0.3333, 0.2266], ["Ga", 0.8333, 0.6667, 0.2266], ["Ga", 0.8333, 0.1667, 0.2266], ["N", 0.1667, 0.6667, 0.2405], ["N", 0.3333, 1.0, 0.2405], ["N", 0.1667, 0.1667, 0.2405], ["N", 0.3333, 0.5, 0.2405], ["N", 0.5, 0.8333, 0.2405], ["N", 0.5, 0.3333, 0.2405], ["N", 0.6667, 0.6667, 0.2405], ["N", 0.8333, 1.0, 0.2405], ["N", 0.6667, 0.1667, 0.2405], ["N", 0.8333, 0.5, 0.2405], ["N", 0.0, 0.8333, 0.2405], ["N", 1.0, 0.3333, 0.2405], ["H", 0.3333, 1.0, 0.2628], ["H", 0.1667, 0.1667, 0.2628], ["H", 0.3333, 0.5, 0.2628], ["H", 0.5, 0.8333, 0.2628], ["H", 0.6667, 0.6667, 0.2628], ["H", 0.6667, 0.1667, 0.2628], ["H", 0.8333, 0.5, 0.2628], ["H", 0.0, 0.8333, 0.2628], ["H", 1.0, 0.3333, 0.2628], ["Zr", 0.1269, 0.0159, 0.9373], ["O", 0.4416, 0.7003, 0.8941], ["O", 0.0163, 0.4982, 0.6547], ["O", 0.8178, 0.2718, 0.7062], ["Zr", 0.0258, 0.6694, 0.9367], ["O", 0.0461, 0.0183, 0.6506], ["O", 0.4902, 0.499, 0.7512], ["O", 0.9136, 0.41, 0.8403], ["Ti", 0.8638, 0.0607, 0.8839], ["Zr", 0.517, 0.8005, 0.6821], ["Zr", 0.7793, 0.378, 0.8781], ["O", 0.6328, 0.3256, 0.9096], ["O", 0.1692, 0.8417, 0.6523], ["Ti", 0.9753, 0.9061, 0.833], ["Ti", 0.8627, 0.0255, 0.7105], ["O", 0.0136, 0.9204, 0.7653], ["O", 0.5966, 0.6944, 0.704], ["O", 0.1398, 0.8457, 0.9609], ["Zr", 0.3623, 0.8678, 0.7486], ["O", 0.9053, 0.1569, 0.8498], ["O", 0.624, 0.2631, 0.7467], ["O", 0.143, 0.3125, 0.9615], ["O", 0.2482, 0.8598, 0.7876], ["O", 0.644, 0.7733, 0.7728], ["Ti", 0.046, 0.1165, 0.7778], ["O", 0.8308, 0.1955, 0.9595], ["O", 0.0591, 0.8272, 0.8545], ["O", 0.5965, 0.9458, 0.8356], ["O", 0.4666, 0.9878, 0.6506], ["O", 0.5257, 0.0244, 0.9586], ["O", 0.32, 0.2681, 0.7018], ["O", 0.6773, 0.6055, 0.9085], ["Ti", 0.9663, 0.3295, 0.6797], ["O", 0.0543, 0.6132, 0.8053], ["O", 0.9098, 0.8928, 0.7022], ["O", 0.7659, 0.1854, 0.796], ["O", 0.3376, 0.1631, 0.653], ["O", 0.6835, 0.9568, 0.8946], ["O", 0.2042, 0.7501, 0.907], ["Ti", 0.5091, 0.069, 0.8414], ["O", 0.0163, 0.1809, 0.6957], ["Zr", 0.2589, 0.701, 0.8106], ["Ti", 0.9935, 0.839, 0.6686], ["Ti", 0.4392, 0.6348, 0.7661], ["O", 0.7586, 0.4448, 0.794], ["O", 0.8708, 0.9007, 0.8659], ["O", 0.9738, 0.9865, 0.9625], ["Zr", 0.6537, 0.9653, 0.7894], ["O", 0.2191, 0.187, 0.7633], ["O", 0.3887, 0.6965, 0.7351], ["O", 0.8533, 0.9604, 0.802], ["Zr", 0.421, 0.2602, 0.7381], ["O", 0.1732, 0.9757, 0.6979], ["O", 0.1608, 0.7397, 0.7337], ["Ti", 0.6386, 0.5896, 0.7255], ["O", 0.9848, 0.8174, 0.916], ["O", 0.3275, 0.6689, 0.9565], ["O", 0.8736, 0.7364, 0.8106], ["Ti", 0.9194, 0.2669, 0.82], ["O", 0.6304, 0.2451, 0.8478], ["Ti", 0.5176, 0.8587, 0.8731], ["Zr", 0.2965, 0.0617, 0.7942], ["O", 0.5065, 0.0713, 0.8], ["O", 0.8304, 0.6217, 0.9595], ["O", 0.8968, 0.5547, 0.9035], ["O", 0.682, 0.9958, 0.7002], ["O", 0.3651, 0.8668, 0.6994], ["O", 0.8692, 0.2089, 0.651], ["O", 0.635, 0.8306, 0.6501], ["Zr", 0.0166, 0.3089, 0.9332], ["O", 0.6398, 0.3267, 0.6515], ["O", 0.4925, 0.1508, 0.6992], ["O", 0.8284, 0.2466, 0.9023], ["O", 0.0486, 0.2654, 0.7962], ["O", 0.3386, 0.0476, 0.7489], ["O", 0.0105, 0.4983, 0.9583], ["Ti", 0.645, 0.144, 0.7168], ["O", 0.3261, 0.0303, 0.84], ["O", 0.4631, 0.2652, 0.7865], ["O", 0.1178, 0.0548, 0.8138], ["O", 0.0042, 0.1329, 0.9105], ["Ti", 0.2908, 0.6452, 0.918], ["O", 0.7926, 0.5532, 0.8544], ["Zr", 0.6625, 0.1833, 0.9365], ["O", 0.2905, 0.1397, 0.9601], ["Ti", 0.6304, 0.2633, 0.7858], ["O", 0.5883, 0.0115, 0.7493], ["O", 0.3216, 0.7732, 0.8495], ["O", 0.1776, 0.3131, 0.6519], ["Ti", 0.8855, 0.5569, 0.8196], ["O", 0.8516, 0.7207, 0.6479], ["Ti", 0.1718, 0.1826, 0.6749], ["Zr", 0.8458, 0.7079, 0.8861], ["O", 0.6721, 0.3338, 0.9625], ["O", 0.592, 0.4246, 0.708], ["Ti", 0.3463, 0.9982, 0.6753], ["O", 0.8893, 0.0593, 0.7491], ["O", 0.4463, 0.8107, 0.7852], ["O", 0.815, 0.6893, 0.7452], ["O", 0.1537, 0.4733, 0.9093], ["Ti", 0.2436, 0.8994, 0.8757], ["Zr", 0.0492, 0.8331, 0.729], ["Ti", 0.6644, 0.4872, 0.9386], ["O", 0.4612, 0.9856, 0.8814], ["Ti", 0.8273, 0.8023, 0.7775], ["O", 0.4933, 0.4678, 0.6517], ["Ti", 0.5083, 0.3384, 0.6711], ["Zr", 0.1537, 0.6525, 0.6866], ["O", 0.9889, 0.698, 0.6937], ["O", 0.305, 0.5571, 0.7933], ["O", 0.3291, 0.6808, 0.6575], ["O", 0.1077, 0.476, 0.7027], ["O", 0.2354, 0.0194, 0.8975], ["O", 0.5329, 0.4879, 0.9599]]}, "definitions": "The barrier for holes is the channel's valence edge less the insulator's, and that for electrons is the insulator's conduction edge less the channel's. By our own rule, the glass's valence edge passes over one filled level for every 20 anions, which in oxides usually puts it 0.2 to 0.7 eV under the highest, and with nitrogen can put it further. Its conduction edge passes over up to as many empty levels that are spread over fewer than ten atoms.", "run_times": ["r²SCAN and HSE06 on the channel's crystal (4 atoms): 11 s on 16 vCPUs (Intel Xeon).", "melt, quench and vibrations of the glass with PET-MAD, 6 runs (105 atoms): 2,243 to 2,755 s each on 4 vCPUs (AMD EPYC).", "r²SCAN relaxation of the glass in the DFT code, 6 runs (105 atoms): 144 to 437 s each on 16 vCPUs (AMD EPYC, Intel Xeon).", "levels of the glass in the DFT code, once with HSE06 and twice with dielectric-dependent PBE0, 6 runs (105 atoms): 324 to 544 s each on 16 vCPUs (AMD EPYC, Intel Xeon).", "melt and quench of the insulator on the channel with PET-MAD, 10 runs (282 atoms): 797 to 4,370 s each on 16 vCPUs (AMD EPYC, Intel Xeon).", "r²SCAN relaxation of the stack in the DFT code, 10 runs (372 atoms): 378 to 1,005 s each on 16 vCPUs (AMD EPYC, Intel Xeon)."]}